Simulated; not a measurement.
{"formula": "La3Pt8Zn", "space_group": "R3m", "property": "orbital make-up of the electronic states", "method": {"name": "r²SCAN, with Löwdin's projections of the states", "program": "our DFT code", "known_error": "In our tests on 61 crystals, our DFT code and VASP agreed within 0.05 eV on a centre and 1 point on a share nine times in ten, but another choice of orbitals often changes a share by 10 to 60% of itself, and typically moves a centre by 0.1 eV, or by 0.3 for an early metal's d and 0.7 for a metal's p."}, "notes": ["Our DFT code projects the states on free atoms' orbitals, made orthogonal by Löwdin's method, and our own script averages over energy, so counts and shares are approximate.", "A shell's centre is the mean energy of the middle 80% of its filled states, over all its element's atoms, and its marks are the means around their 10% and 90% points. Its count includes its share of the bonds, so a formally empty shell has one too.", "In our tests against measurement (in arXiv:1505.05245 and arXiv:2007.11150), r²SCAN put the d states of Zn and Cd 1.6 to 3.2 eV too high.", "Energies are from the Fermi level, and states are counted down to −12 eV, or −17 for La 5d and Zn 3d. A shell may have gaps between its marks, so its centre is a mean and needn't be a level. Weight in a distant band can pull a mark far out, and the centre too.", "Densities of states are of both spins, and are converged to about 5%, except beside narrow peaks and in dips. Those at the Fermi level are averaged over about 0.1 eV, so beside a steep edge they take in its tail.", "The rest of the states lies in shells that aren't named, such as most elements' outer s, or in no orbital, as between the atoms. Most metals' empty p shells aren't projected on, so their neighbours' counts and shares take in part of that weight.", "The d shell of La is wide enough to take in part of the neighbours' states, so its weight in the filled states and at the Fermi level can be too high.", "The f shell of La is empty in the free atom, so its count is mixed in from other states, and its weight in the filled states and at the Fermi level depends much on the projection.", "These states are calculated without spin–orbit coupling, which would split Pt 5d."], "values": {"filled_shells": {"La 5d": {"electrons_per_atom": 2.2, "centre_eV": -3.41, "lower_mark_eV": -6.0, "upper_mark_eV": -0.6}, "La 4f": {"electrons_per_atom": 0.2, "centre_eV": -2.56, "lower_mark_eV": -4.9, "upper_mark_eV": -0.5}, "Pt 5d": {"electrons_per_atom": 8.9, "centre_eV": -3.43, "lower_mark_eV": -5.5, "upper_mark_eV": -1.5}, "Zn 3d": {"electrons_per_atom": 10.0, "centre_eV": -7.47, "lower_mark_eV": -7.6, "upper_mark_eV": -7.2}}, "states_at_the_fermi_level_per_eV_per_atom": 0.41, "mean_states_per_eV_per_atom_in_ranges_from_the_fermi_level": {"−1.5 to 0 eV": 0.54, "−0.3 to 0 eV": 0.53, "0 to 0.3 eV": 0.37, "0 to 1.5 eV": 0.49}, "shares_at_the_fermi_level_percent": {"Pt 5d": 47, "La 5d": 21, "La 4f": 3, "the rest": 28}, "states_at_the_fermi_level_per_eV_per_atom_of_its_element": {"La 5d": 0.35, "La 4f": 0.053, "Pt 5d": 0.29, "Zn 3d": 0.003}}, "structure": {"cell": {"a": 5.486, "c": 26.78}, "sites": [["La", "3a", 0, 0, 0], ["La", "3a", 0, 0, 0.1301], ["La", "3a", 0, 0, 0.5205], ["Pt", "3a", 0, 0, 0.3185], ["Pt", "3a", 0, 0, 0.8195], ["Pt", "9b", 0.1663, 0.8337, 0.4026], ["Pt", "9b", 0.1681, 0.8319, 0.9028], ["Zn", "3a", 0, 0, 0.6526]], "relaxed_in": "r²SCAN", "starting_structure": "a calculated one from the Alexandria database"}, "ground_state": {"method": "r²SCAN", "program": "our DFT code", "energy_above_hull_meV_per_atom": 35, "magnetic_order": "none"}, "notes_on_the_results": {"notes": ["Within 1.5 eV of the Fermi level the density of states, per eV and atom and averaged over about 0.1 eV, is highest (1.03) at the lower end of that range. Within 1.5 eV of the Fermi level it is lowest (0.32) at −0.45 eV."]}, "run_times": {"this_property": ["Our DFT code, r²SCAN single point with density of states (12 atoms, 8×8×8 k-mesh, 14×14×14 k-mesh for the density of states): 1.7 min on 16 vCPUs (AMD EPYC)."]}}